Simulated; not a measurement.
{"series": "Knocking atoms off a rearranged form of fluorinated β-Ga₂O₃(010), with terminal F and bridging F, along the normal", "what_changes": "the kicked atoms", "about": "These values are gathered from the members' own records, and the series may have further members that aren't given here. A pair of members is compared in the methods that have both. The methods disagree on it if two put it in opposite orders, each by more than any stated margin, and it's otherwise too close to tell if one is within that margin. Signs are counted likewise. A percentage is null where the mean size is within the margin. Agreement between methods doesn't show that they're right.", "quantities": [{"quantity": "the least kick that takes it off, in eV", "methods_and_checks": ["Molecular dynamics in r²SCAN in VASP, on few k-points, with each threshold found to within 3%. Where surfaces are compared, each has one site, chosen for its few bonds to the host, and beside a foreign atom if any is. It needn't be the easiest site. A group's atoms all get the same velocity, and the threshold for a recoil of just one of them could be quite different. A sample was searched again in other functionals. Three thresholds in r²SCAN were checked against electron-beam damage. A threshold's largest part is the energy to free an atom, which was checked by 24 elements' cohesive energies, without zero-point or spin–orbit terms. In r²SCAN those are a mean of 0.36 eV (6%) off, and the differences between elements 0.51 eV (25%), of which 94% have the right sign. The three thresholds meet the marks that were set beforehand, and those differences miss theirs, of 20%. Neither check has a surface of this sort, so it's unchecked."], "members": [{"member": "F from atom 126, with 1 bond to Ga", "r²SCAN": 5.59}, {"member": "F from atom 129, with 2 bonds to Ga", "r²SCAN": 6.6}, {"member": "Ga from atom 115, with 6 bonds to F and O", "note": "GaF₃ leaves. Its own record lists doubts.", "r²SCAN": 12.0}, {"member": "GaF from atom 115, with 6 bonds to F, Ga and O", "note": "GaF₄ leaves.", "r²SCAN": 14.3}, {"member": "O from atom 112, with 3 bonds to Ga", "r²SCAN": 9.41}, {"member": "O from atom 76, with 4 bonds to Ga", "note": "It probably has to squeeze past another atom.", "r²SCAN": 11.3}]}, {"quantity": "the frozen removal energy, in eV", "methods_and_checks": ["In VASP, on few k-points. The energy to take the kicked atoms far away with every atom frozen, theirs and the slab's, as single points on the r²SCAN structure. The slab and the free atoms are each neutral, and each the lowest that a few starting spins led to. The other methods start from r²SCAN's electronic states, and only rVV10 has long-range dispersion. Nothing relaxes, so it's more than a desorption energy. It can't be measured."], "members": [{"member": "F from atom 126, with 1 bond to Ga", "r²SCAN": 5.16, "r²SCAN+rVV10": 5.21, "PBEsol": 5.5, "RPBE": 4.95, "HSE06": 5.06}, {"member": "F from atom 129, with 2 bonds to Ga", "r²SCAN": 6.34, "r²SCAN+rVV10": 6.42, "PBEsol": 6.41, "RPBE": 5.69, "HSE06": 6.15}, {"member": "Ga from atom 115, with 6 bonds to F and O", "note": "Its own record lists doubts.", "r²SCAN": 15.52, "r²SCAN+rVV10": 15.77, "PBEsol": 14.81, "RPBE": 12.82, "HSE06": 16.32}, {"member": "GaF from atom 115, with 6 bonds to F, Ga and O", "r²SCAN": 10.71, "r²SCAN+rVV10": 11.04, "PBEsol": 9.96, "RPBE": 8.0, "HSE06": 11.05}, {"member": "O from atom 112, with 3 bonds to Ga", "r²SCAN": 7.98, "r²SCAN+rVV10": 8.09, "PBEsol": 8.09, "RPBE": 7.02, "HSE06": 7.76}, {"member": "O from atom 76, with 4 bonds to Ga", "r²SCAN": 8.29, "r²SCAN+rVV10": 8.41, "PBEsol": 8.37, "RPBE": 7.26, "HSE06": 8.0}], "agreement": {"margin": 0.1, "all methods": {"on_each_member's_sign": {"agree": 6, "disagree": 0}, "on_each_pair's_order": {"agree": 15, "disagree": 0}}, "r²SCAN+rVV10 against r²SCAN": {"on_each_member's_sign": {"agree": 6, "disagree": 0}, "on_each_pair's_order": {"agree": 15, "disagree": 0}, "mean_difference": 0.157, "mean_absolute_difference_as_percent_of_the_mean_size": 1.7, "mean_absolute_difference_in_changes_between_members_as_percent_of_their_mean_size": 2.9}, "PBEsol against r²SCAN": {"on_each_member's_sign": {"agree": 6, "disagree": 0}, "on_each_pair's_order": {"agree": 15, "disagree": 0}, "mean_difference": -0.143, "mean_absolute_difference_as_percent_of_the_mean_size": 3.8, "mean_absolute_difference_in_changes_between_members_as_percent_of_their_mean_size": 12.1}, "RPBE against r²SCAN": {"on_each_member's_sign": {"agree": 6, "disagree": 0}, "on_each_pair's_order": {"agree": 15, "disagree": 0}, "mean_difference": -1.38, "mean_absolute_difference_as_percent_of_the_mean_size": 15.3, "mean_absolute_difference_in_changes_between_members_as_percent_of_their_mean_size": 28.7}, "HSE06 against r²SCAN": {"on_each_member's_sign": {"agree": 6, "disagree": 0}, "on_each_pair's_order": {"agree": 15, "disagree": 0}, "mean_difference": 0.0567, "mean_absolute_difference_as_percent_of_the_mean_size": 3.6, "mean_absolute_difference_in_changes_between_members_as_percent_of_their_mean_size": 11.1}}}]}